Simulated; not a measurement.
{"property": "how strain changes a point defect's energies", "host": "bcc Mo", "formula": "Mo", "defect": "Ta on a site of Mo", "symbol": "Ta_Mo", "method": "Plane-wave PAW DFT, in a supercell of 128 sites with 6×6×6 k-points, Methfessel–Paxton smearing of 0.2 eV and the defect's own symmetry, at 0 K and without vibrations, dispersion or spin–orbit coupling. It started on that site and was rattled and relaxed, and no other site was searched. PBEsol relaxed the atoms to 0.005 eV/Å without strain, and to 0.01 at each strain of the series. r²SCAN and RPBE each moved the atoms again, without strain. Each method has its own lattice and elastic constants, and its cutoff's middle is 390 eV in PBEsol, 450 eV in r²SCAN and 390 eV in RPBE. Each relaxed cell was searched for lower electronic states of that symmetry. A strained one starts from the unstrained structure and magnetic order, so another form may come lower under strain. Dipoles come from the stress less the perfect supercell's, averaged over the defect's own symmetry.", "known_error": "On about 4×4×4 k-points the main method (PBEsol, or RPBE in Fe, Co and Ni) missed 63 measured volumes of solutes and vacancies in elemental metals by just over 25% of their mean size on average, with every clear sign right, which narrowly fails a mark that was set beforehand. It was worst in iron and for both vacancies that were checked, whose contractions came out about twice the measured ones. No compound was checked. The series' departures from straight lines depend on the k-mesh, and are unsure.", "definitions": "Strain and stress are positive in tension. The conventional cell's a lies along x and its b in the plane of x and y, and tensors are listed as xx, yy, zz, yz, xz and xy. The elastic dipole is minus the formation energy's slope in the strain, with the atoms' chemical potentials fixed. The relaxation volume is that energy's slope in the pressure, where 1 Å³ is 6.24 meV/GPa. It's the crystal's change of volume at a fixed number of sites. An atom's listed neighbours are only its nearest, and may leave out bonds that are over about a tenth longer. Under biaxial strain the crystal is a film on the named plane with a free face, and under uniaxial stress a bar along the named direction with free sides, both by linear elasticity.", "notes": [], "host_crystal": {"space_group": "Im-3m", "a_b_c_Å": {"PBEsol": [3.13, 3.13, 3.13], "r²SCAN": [3.151, 3.151, 3.151], "RPBE": [3.175, 3.175, 3.175]}, "volume_per_atom_Å3": {"PBEsol": 15.33, "r²SCAN": 15.64, "RPBE": 16.0}, "bulk_modulus_GPa": {"PBEsol": 280, "r²SCAN": 272, "RPBE": 249}, "elastic_constants_in_PBEsol_GPa": {"C11": 498, "C12": 171, "C44": 106}}, "structure_in_PBEsol": {"point_group_within_0.04_Å": "m-3m", "in_words": "One Ta has 8 Mo at 2.73 Å, and lies on a site of Mo, which in the perfect crystal has 8 neighbours at a mean 2.71 Å.", "nearest_atoms_Å": ["Ta 0.00 0.00 0.00", "Mo 1.58 1.58 -1.58", "Mo -1.58 -1.58 1.58", "Mo -1.58 -1.58 -1.58", "Mo -1.58 1.58 -1.58", "Mo 1.58 1.58 1.58", "Mo 1.58 -1.58 -1.58", "Mo 1.58 -1.58 1.58", "Mo -1.58 1.58 1.58"]}, "Bader_charges_and_volumes_in_PBEsol": "Ta +0.53 e and 14.8 Å³", "elastic_dipole_eV": {"PBEsol": [3.5, 3.5, 3.5, 0.0, 0.0, 0.0], "r²SCAN": [3.4, 3.4, 3.4, 0.0, 0.0, 0.0], "RPBE": [3.5, 3.5, 3.5, 0.0, 0.0, 0.0]}, "relaxation_volume_Å3": {"PBEsol": 2.0, "r²SCAN": 2.0, "RPBE": 2.2}, "slopes_of_the_formation_energy": {"meV_per_%_of_biaxial_strain": {"(1 1 0)": {"PBEsol": -38, "r²SCAN": -38, "RPBE": -38}}, "meV_per_%_of_strain_under_uniaxial_stress": {"[1 0 0]": {"PBEsol": -17, "r²SCAN": -18, "RPBE": -17}}}, "agreement_of_the_methods": "Each of the defect's volumes and slopes has 3 methods. Of the 3 that aren't close to zero, they agree on every sign, and their range is a median 2% of the largest size.", "series_in_PBEsol": {"hydrostatic_pressure": {"volume_change_%": [-1.5, 0.0, 1.5], "pressure_GPa": [4.34, 0.0, -4.06], "defect": {"change_in_formation_energy_meV": [53, 0, -52], "mean_distance_from_Ta_to_its_8_nearest_Mo_Å": [2.717, 2.731, 2.745]}}, "biaxial_strain_on_(1 1 0)": {"strain_%": [-2.0, -1.0, 0.0, 1.0, 2.0], "stress_GPa": [-10.17, -4.84, 0.0, 4.36, 8.28], "volume_change_per_unit_strain": 1.09, "defect": {"change_in_formation_energy_meV": [83, 40, 0, -37, -70], "mean_distance_from_Ta_to_its_8_nearest_Mo_Å": [2.711, 2.721, 2.731, 2.742, 2.752]}}, "uniaxial_stress_along_[1 0 0]": {"strain_%": [-1.0, 0.0, 1.0], "stress_GPa": [-4.2, 0.0, 4.0], "volume_change_per_unit_strain": 0.49, "defect": {"change_in_formation_energy_meV": [18, 0, -16], "mean_distance_from_Ta_to_its_8_nearest_Mo_Å": [2.727, 2.731, 2.736]}}}, "run_times": ["PBEsol relaxation, in the DFT code (128 atoms): 58 s on 32 vCPUs (AMD EPYC).", "PBEsol relaxation and search for lower states of the perfect supercell, in the DFT code (128 atoms): 113 s on 32 vCPUs (AMD EPYC).", "PBEsol relaxation and search for lower states, in the DFT code (128 atoms): 575 s on 32 vCPUs (AMD EPYC).", "PBEsol relaxations and searches for lower states under strain of the perfect supercell, in the DFT code, 3 runs (128 atoms): 189 to 1,262 s each on 32 vCPUs (AMD EPYC).", "PBEsol relaxations and searches for lower states under strain, in the DFT code, 3 runs (128 atoms): 851 to 2,902 s each on 32 vCPUs (AMD EPYC).", "r²SCAN relaxation and search for lower states of the perfect supercell, in the DFT code (128 atoms): 97 s on 32 vCPUs (AMD EPYC).", "r²SCAN relaxation and search for lower states, in the DFT code (128 atoms): 368 s on 32 vCPUs (AMD EPYC).", "RPBE relaxation and search for lower states of the perfect supercell, in the DFT code (128 atoms): 63 s on 32 vCPUs (AMD EPYC).", "RPBE relaxation and search for lower states, in the DFT code (128 atoms): 343 s on 32 vCPUs (AMD EPYC)."]}